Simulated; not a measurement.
{"step": "H in a bond of the channel → H on the interface's O, in a cell of charge +1", "site": "one of the stack's own O atoms", "place": "1.2 Å into the amorphous SiO₂ from interface 2, 4H-SiC(1-100) under SiO₂", "stack": "SiO₂ on 4H-SiC(1-100)", "series": ["a proton that crosses the interface in a stack of SiO₂ on 4H-SiC(1-100)"], "model": "The clean cell has 265 atoms and is 12.3 × 10.1 Å in the plane. It repeats 13 Å of 4H-SiC and 12 Å of amorphous SiO₂, with no vacuum. In the plane the 4H-SiC has r²SCAN's lattice constant (a = 3.078 Å). The film is one small, fully bonded network of about 2.2 g/cm³, which stands in for the glass. Interface 1 has seven Si–O, four C–Si and three C–O bonds to the film. Interface 2 has seven Si–O, five C–Si and two C–O bonds to the film. The cell is one of 48 networks that were annealed by switching bonds under a model of springs, with four H atoms on chosen sorts of site. The learned potential PET-MAD relaxed the lowest, and r²SCAN chose among eight for a low energy, a clean gap, a small field in the channel and a usual density. The cell was aged until 47 anneals and pushes with PET-MAD proposed nothing that r²SCAN put 0.01 eV lower. r²SCAN then relaxed its atoms and its period. A real interface has many local structures, and this is only one.", "method": "Plane-wave PAW DFT in our DFT code, with waves that fade out about a cutoff of 510 eV and end at 561, the one k-point (¼, ¼, ¼) and 0.01 eV of Gaussian smearing. A model of springs sketched routes for this step, with its possible partners and the sides from which they meet. PET-MAD and another learned potential followed those, and proposed 3 routes. The meta-GGA r²SCAN took a single point at each one's top, and relaxed the ends of the lowest 2, with all atoms free in a fixed lattice. It ran a climbing-image nudged elastic band of five inner images on 2 of them, and the one with about the lowest top is given, with a preference for the named bonds and for low ends. The screened hybrid HSE06 then relaxed that route's ends and band again. The values in the double range-separated hybrid HISS are single points on HSE06's structures. A charge's periodic images are removed by this study's own solution of Komsa and Pasquarello's model for layered dielectrics. A band edge is the bulk's in the same functional, lined up by the potential in its layer. Every functional's start, top and end were solved with a search for lower electronic states. This is one step at one site of one model, and another mechanism can be lower. The energies have no vibrations, tunnelling or temperature.", "known_errors": "Against 10 measured activation energies of H₂'s reaction with dangling bonds and of the H's loss, with zero-point terms, HSE06 was 0.35 eV off on average (16% of their size). That missed our marks, but beat predicting no change between like cases. The others' mean misses were: HISS 0.36 eV (17%), r²SCAN 0.39 eV (18%). At the Si and Ge of a channel, its barriers counted from H₂ in the gas were on average 0.33 eV too low (21%), and its energies to free an H atom 0.48 eV too high (18%). Some of the measured barriers count from H₂ dissolved in the oxide, which could move that first error by 0.1 eV (6%) either way. Those are all in Si, SiGe, SiC or SiO₂, and no other material's, passivant's or step's energy was checked. In 162 cases drawn at random, a wider search from another seed found a top over 0.1 eV lower in r²SCAN for 11, by up to 1.05 eV (65% of its barrier). In 124 cases, VASP's r²SCAN barrier on the same structures differed by 0.01 eV on average (0.9%).", "conventions": "The reaction energy is the end's less the start's. Each is this route's own local minimum, with the reactants or the products side by side, and their lowest form can lie well under it. Atoms keep their numbers in the clean stack, but for added ones and the site's own H, which follow those, and z runs across the layers. Each near atom is given in one periodic image, so a bond may cross the cell's edge. An IAO charge is an atom's charge in our DFT code's intrinsic atomic orbitals. This thin cell's gap is wider than the bulk's, so it can hold a carrier on atoms that it would leave in a thick layer.", "bonds_in_HSE06": {"broken": ["C6–H266", "Si18–H266"], "formed": ["C6–Si18", "O234–H266"]}, "barrier_eV": {"HSE06": 1.43, "HISS": 1.56, "r²SCAN": 1.37}, "reverse_barrier_eV": {"HSE06": 2.21, "HISS": 2.35, "r²SCAN": 2.08}, "reaction_energy_eV": {"HSE06": -0.78, "HISS": -0.79, "r²SCAN": -0.71}, "agreement_of_the_functionals": {"spread_of_the_barrier": "0.19 eV, or 13% of HSE06's barrier", "all_give_the_reaction_energy_one_sign": true}, "paths": {"HSE06": {"distance_along_it_angstrom": [0.0, 0.42, 0.87, 1.31, 1.79, 2.21, 2.69], "uncorrected_energy_eV": [0.0, 0.05, 0.5, 1.4, 0.1, -0.71, -0.82], "lengths_angstrom": {"C6–Si18": [2.64, 2.51, 2.26, 2.09, 2.0, 1.97, 1.96], "C6–H266": [1.12, 1.12, 1.13, 1.27, 1.71, 2.03, 2.11], "Si18–H266": [1.8, 1.81, 1.96, 2.23, 2.59, 2.93, 3.01], "O234–H266": [1.94, 1.93, 1.71, 1.28, 0.98, 1.0, 1.02]}}, "r²SCAN": {"distance_along_it_angstrom": [0.0, 0.43, 0.9, 1.34, 1.87, 2.34, 2.81], "uncorrected_energy_eV": [0.0, 0.06, 0.54, 1.34, -0.02, -0.71, -0.76], "lengths_angstrom": {"C6–Si18": [2.64, 2.5, 2.24, 2.08, 1.98, 1.96, 1.96], "C6–H266": [1.12, 1.12, 1.12, 1.26, 1.77, 2.09, 2.14], "Si18–H266": [1.78, 1.82, 2.02, 2.27, 2.67, 3.01, 3.02], "O234–H266": [1.96, 1.94, 1.71, 1.29, 0.98, 1.01, 1.03]}}}, "hydrogen's_vibrations_in_r²SCAN": {"moving_atoms_with_all_others_held": ["H266"], "harmonic_modes_per_cm": {"start": [712, 1285, 2609], "top": ["1463i", 621, 1936], "end": [852, 1489, 2460]}, "zero_point_energy_to_add_eV": {"barrier": {"H": -0.127, "D": -0.09}, "reverse_barrier": {"H": -0.139, "D": -0.098}, "reaction_energy": {"H": 0.012, "D": 0.009}}}, "rates": {"about": "Estimates as (kT/h) exp(−barrier/kT), with any zero-point term above, and with no entropy or tunnelling. They are for atoms that already lie as at that end, so the supply of a reactant isn't in them. A barrier under 0.15 eV has none, nor has a path with no top between its ends, or an end that is held or that lies over a dip. The isotope ratio is from the harmonic partition functions of the modes above. An error of 0.1 eV is a factor of 18 at 125 °C, and of 6 at 400 °C.", "forward at 125 °C": {"log10_per_second": {"HSE06": -3.6, "HISS": -5.2, "r²SCAN": -2.8}, "spread_in_decades": 2.4, "rate_over_that_with_D_for_every_moving_H": 3.0}, "forward at 400 °C": {"log10_per_second": {"HSE06": 3.4, "HISS": 2.4, "r²SCAN": 3.8}, "spread_in_decades": 1.4, "rate_over_that_with_D_for_every_moving_H": 2.0}, "reverse at 125 °C": {"log10_per_second": {"HSE06": -13.3, "HISS": -15.1, "r²SCAN": -11.7}, "spread_in_decades": 3.4, "rate_over_that_with_D_for_every_moving_H": 3.2}, "reverse at 400 °C": {"log10_per_second": {"HSE06": -2.4, "HISS": -3.4, "r²SCAN": -1.4}, "spread_in_decades": 2.0, "rate_over_that_with_D_for_every_moving_H": 2.0}}, "electrons_in_HSE06": {"gap of 4H-SiC, eV": 3.13, "start": {"iao_charges": {"H266": 0.13, "C6": -0.43, "Si18": 1.14, "O234": -0.64}, "localised orbitals over the valence edge of 4H-SiC": [{"eV": 2.69, "spin": "both", "filling": 0.0, "largest_shares": {"Si18": 0.25, "H266": 0.07, "C39": 0.05, "C6": 0.05}}]}, "top": {"iao_charges": {"H266": 0.4, "C6": -0.65, "Si18": 1.07, "O234": -0.62}, "localised orbitals over the valence edge of 4H-SiC": [{"eV": 2.6, "spin": "both", "filling": 0.0, "largest_shares": {"O234": 0.17, "C6": 0.17, "H266": 0.13, "Si18": 0.1}}]}, "end": {"iao_charges": {"H266": 0.39, "C6": -0.6, "Si18": 1.04, "O234": -0.52}}}, "ends_in_HSE06": {"start": [{"atom": "H266", "bonds_angstrom": {"C6": 1.119, "Si18": 1.798}, "bond_angles_degrees": [128.0]}, {"atom": "C6", "bonds_angstrom": {"H266": 1.119, "O234": 1.412, "Si23": 1.921, "Si4": 1.922}, "bond_angles_degrees": [99.8, 100.6, 104.9, 113.2, 115.8, 121.8]}, {"atom": "Si18", "bonds_angstrom": {"H266": 1.798, "C20": 1.809, "C39": 1.816, "C5": 1.829}, "bond_angles_degrees": [79.8, 101.1, 116.6, 116.7, 117.3, 118.1]}, {"atom": "O234", "bonds_angstrom": {"C6": 1.412, "Si168": 1.64}, "bond_angles_degrees": [129.3]}], "end": [{"atom": "H266", "bonds_angstrom": {"O234": 1.019}}, {"atom": "C6", "bonds_angstrom": {"O234": 1.535, "Si23": 1.912, "Si4": 1.925, "Si18": 1.96}, "bond_angles_degrees": [104.5, 104.8, 105.5, 108.7, 115.5, 118.2]}, {"atom": "Si18", "bonds_angstrom": {"C20": 1.878, "C5": 1.885, "C39": 1.888, "C6": 1.96}, "bond_angles_degrees": [106.5, 108.4, 109.3, 109.9, 110.7, 112.0]}, {"atom": "O234", "bonds_angstrom": {"H266": 1.019, "C6": 1.535, "Si168": 1.768}, "bond_angles_degrees": [110.1, 120.1, 124.8]}]}, "near_atoms_in_HSE06_angstrom": {"start": {"H266": [-0.19, -0.02, 0.75], "C6": [0.87, -0.37, 0.78], "O234": [1.29, 0.02, -0.5], "O258": [-1.4, 0.22, -1.67], "Si18": [-1.22, 0.55, 2.11], "Si4": [0.61, -2.27, 0.95], "C5": [-2.5, -0.15, 1.01], "Si182": [-2.48, 0.82, -0.65], "O213": [0.46, -2.76, -0.59], "Si168": [2.67, -0.37, -1.31], "O248": [0.66, 2.8, -0.36], "Si23": [2.15, 0.41, 1.99], "O264": [-2.01, 2.38, -0.5], "C20": [-0.94, 2.34, 2.02], "Si175": [-0.75, -0.05, -3.14], "O201": [0.07, -1.44, -2.96], "Si191": [0.94, -2.54, -2.14], "C16": [-0.97, -2.75, 1.86], "O241": [2.43, -1.84, -1.99], "O252": [3.85, -0.1, -0.22], "O262": [2.99, 0.71, -2.4], "C39": [-0.95, -0.24, 3.72], "C8": [3.69, -0.34, 1.18], "C22": [2.09, -2.84, 1.97], "Si17": [-4.08, 0.42, 1.98], "Si26": [-2.53, 2.97, 2.89], "Si49": [-2.52, 0.41, 4.66]}, "top, those over 0.1 Å from the start": {"H266": [0.0, 0.0, 0.0], "C6": [0.7, -0.34, 1.0], "O234": [1.2, 0.16, -0.41], "Si18": [-0.99, 0.46, 1.94], "O213": [0.39, -2.67, -0.57], "Si168": [2.58, -0.31, -1.27], "O241": [2.34, -1.77, -1.93], "O262": [2.85, 0.79, -2.36]}, "end, those over 0.1 Å from the start": {"H266": [0.09, 0.22, -0.9], "C6": [0.69, -0.3, 1.06], "O234": [0.97, 0.1, -0.39], "O258": [-1.26, 0.28, -1.62], "Si18": [-0.92, 0.42, 1.93], "Si4": [0.56, -2.22, 1.03], "O213": [0.35, -2.63, -0.56], "Si168": [2.46, -0.27, -1.27], "Si175": [-0.85, -0.03, -3.2], "O201": [-0.04, -1.43, -3.01], "Si191": [0.81, -2.51, -2.13], "O241": [2.26, -1.72, -1.94], "O252": [3.59, 0.01, -0.19], "O262": [2.68, 0.86, -2.34]}}, "other_routes_in_r²SCAN": ["Its top lies 0.10 eV over the given one's."], "run_times": ["r²SCAN relaxation in our DFT code (265 atoms): 40 s on 16 vCPUs (AMD EPYC).", "r²SCAN single point with a search for lower states in our DFT code (265 atoms): 95 s on 16 vCPUs (AMD EPYC).", "sketches of the reaction's routes from a model of springs: 4 s on 2 vCPUs (AMD EPYC).", "searches for saddles and their ends with a learned potential, and not DFT (266 atoms): 19 s on one shared H100.", "r²SCAN single point in our DFT code, 3 runs (266 atoms): 51 to 66 s each on 16 vCPUs (Intel Xeon).", "r²SCAN relaxation of a reaction's end in our DFT code, 2 runs (266 atoms): 64 to 69 s each on 16 vCPUs (Intel Xeon, Intel Xeon 6975P-C).", "search of the reaction's routes with the learned potential PET-MAD (266 atoms): 1,261 s on 16 vCPUs (AMD EPYC).", "r²SCAN relaxation of a reaction's end in our DFT code, 2 runs (266 atoms): 9 to 10 s each on one H100.", "r²SCAN elastic band in our DFT code, 2 runs (266 atoms): 28 to 41 s each on one H100.", "r²SCAN single point with a search for lower states in our DFT code, 3 runs (266 atoms): 10 s each on one H100.", "HSE06 relaxation in our DFT code (265 atoms): 244 s on 16 vCPUs (AMD EPYC).", "HSE06 single point with a search for lower states in our DFT code (265 atoms): 29 s on one H200.", "HSE06 relaxation of a reaction's end in our DFT code, 2 runs (266 atoms): 13 s each on one H100.", "HSE06 elastic band in our DFT code (266 atoms): 61 s on one H100.", "HSE06 single point with a search for lower states in our DFT code, 3 runs (266 atoms): 29 s each on one H100.", "HISS single point with a search for lower states in our DFT code, 4 runs (265 to 266 atoms): 43 to 60 s each on one H100.", "r²SCAN displacements of hydrogen in our DFT code, 3 runs (266 atoms): 184 to 209 s each on 16 vCPUs (AMD EPYC 9755)."]}